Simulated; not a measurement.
{"formula": "CaAl6(SO4)4(OH)12", "space_group": "R-3m", "property": "phonon spectrum", "method": {"name": "harmonic phonons by finite displacements in r²SCAN+rVV10", "program": "The DFT code for the forces and phonopy 4.13 for the interpolation, with our own scripts for the force constants and sums", "known_error": "In our tests of r²SCAN on insulators without moments, the highest optical frequency at Γ, without any longitudinal shift, was typically 1.3% from the measured one (91 crystals) and the entropy at 298 K 1.2% (62), with nine in ten within about 6 and 4%, but one soft polar mode was 30% too low."}, "notes": ["The force constants are from frozen waves at 4 distinct wavevectors, on a superlattice that is at least 13 Å across.", "The LO–TO splitting is from Born charges and ε∞ found by perturbation theory with r²SCAN.", "The optical frequencies at Γ are without the shift of the longitudinal modes.", "The sums over the modes are given whether or not the crystal survives to each temperature, and leave out anharmonicity and thermal expansion.", "But for a few atoms, the crystal's cell is nearly 2 copies of a smaller one.", "The smaller cell's bands and phonon branches are folded into this one's zone, so a gap may be direct, or a state or mode lie at Γ, only by that folding.", "An instability between the calculated wavevectors could be missed, as could a weak one to a uniform strain.", "The Debye temperature is that of a Debye spectrum with the same mean frequency, and can lie far from the usual one, which rests on the sound waves.", "The dispersion's lines are in the reciprocal axes of the conventional cell, and run from Γ up to the wave that doubles the primitive cell. A point with * is interpolated, which is least sure for the lowest branches, and can make a real mode imaginary. At ζ = 0 the longitudinal modes have their shift for that direction. Only the lowest and the highest modes are listed, and … stands for the rest.", "Wavevectors q are in the reciprocal axes of the conventional cell.", "The remaining notes are on the crystal's structure and ground state.", "The gap in r²SCAN+rVV10 is typically 20 to 30% too narrow, by our tests."], "values": {"has_imaginary_modes": false, "highest_frequency_cm-1": 3668, "optical_frequencies_at_gamma_cm-1": [95, 95, 101, 101, 121, 126, 158, 161, 161, 162, 162, 175, 178, 178, 194, 200, 200, 213, 219, 219, 223, 223, 242, 244, 244, 251, 251, 260, 260, 265, 269, 269, 281, 287, 297, 297, 301, 301, 323, 327, 341, 346, 346, 349, 349, 354, 354, 356, 356, 359, 402, 402, 415, 415, 419, 438, 446, 446, 461, 461, 468, 468, 477, 486, 486, 496, 496, 501, 503, 503, 505, 505, 516, 526, 545, 547, 583, 583, 591, 591, 602, 602, 604, 613, 613, 630, 639, 639, 640, 640, 644, 645, 654, 654, 662, 663, 663, 671, 671, 673, 673, 674, 674, 688, 814, 814, 815, 815, 887, 919, 1014, 1015, 1028, 1031, 1058, 1058, 1078, 1078, 1089, 1089, 1089, 1089, 1102, 1102, 1129, 1129, 1158, 1158, 1160, 1160, 1184, 1192, 1192, 1194, 1194, 1194, 1197, 1269, 3532, 3532, 3532, 3532, 3590, 3595, 3606, 3606, 3606, 3606, 3649, 3655], "highest_longitudinal_frequency_at_gamma_cm-1": 3668, "frequencies_at_zone_boundary_cm-1": {"q = (0, 0, 3/2)": [49, 49, 62, 73, 73, 98, 103, 103, 137, 139, 158, 158, 169, 169, 179, 179, 186, 195, 195, 205, 209, 219, 219, 222, 222, 248, 248, 251, 251, 252, 260, 261, 261, 274, 274, 282, 286, 291, 291, 301, 301, 324, 327, 347, 347, 351, 351, 351, 352, 352, 352, 354, 354, 404, 404, 415, 415, 435, 444, 450, 450, 460, 460, 467, 468, 468, 486, 486, 489, 489, 506, 506, 506, 506, 510, 533, 537, 545, 547, 582, 582, 590, 590, 598, 598, 615, 615, 624, 628, 641, 641, 643, 643, 649, 655, 657, 657, 659, 659, 671, 671, 673, 673, 674, 674, 691, 696, 814, 814, 815, 815, 921, 921, 1015, 1015, 1031, 1033, 1058, 1058, 1079, 1079, 1083, 1083, 1098, 1098, 1098, 1098, 1129, 1129, 1157, 1157, 1160, 1160, 1185, 1192, 1192, 1194, 1195, 1195, 1257, 1280, 3532, 3532, 3532, 3532, 3590, 3604, 3606, 3606, 3606, 3606, 3649, 3668], "q = (0, 1/2, 1)": [85, 92, 95, 104, 104, 106, 112, 128, 129, 135, 159, 172, 172, 179, 183, 187, 193, 204, 207, 208, 211, 216, 220, 220, 224, 233, 239, 240, 247, 249, 260, 262, 265, 271, 276, 280, 289, 294, 298, 299, 304, 314, 318, 330, 331, 333, 334, 343, 353, 361, 368, 391, 405, 410, 415, 436, 436, 440, 449, 458, 461, 467, 469, 476, 477, 486, 486, 489, 491, 493, 496, 501, 501, 513, 514, 518, 521, 527, 531, 546, 549, 550, 552, 589, 589, 610, 611, 617, 623, 623, 638, 638, 640, 644, 651, 654, 659, 660, 661, 661, 669, 670, 684, 685, 685, 701, 712, 812, 815, 826, 826, 884, 892, 1014, 1014, 1028, 1028, 1051, 1056, 1087, 1094, 1102, 1107, 1110, 1116, 1129, 1133, 1141, 1142, 1145, 1153, 1158, 1166, 1171, 1175, 1176, 1187, 1201, 1215, 1219, 1231, 3532, 3532, 3541, 3547, 3588, 3589, 3606, 3606, 3616, 3617, 3644, 3646], "q = (1/2, 0, 1/2)": [86, 95, 101, 105, 106, 106, 110, 121, 131, 135, 164, 167, 174, 180, 181, 186, 192, 201, 202, 208, 211, 213, 223, 223, 224, 233, 242, 244, 245, 255, 258, 262, 264, 265, 272, 283, 289, 293, 299, 299, 306, 312, 321, 327, 330, 332, 333, 348, 349, 365, 367, 395, 401, 411, 415, 433, 442, 445, 446, 455, 463, 466, 468, 474, 483, 485, 487, 487, 488, 492, 498, 501, 502, 513, 517, 518, 518, 524, 531, 549, 549, 551, 551, 588, 590, 609, 612, 617, 619, 623, 638, 639, 640, 643, 652, 655, 659, 659, 660, 660, 669, 671, 683, 684, 686, 705, 706, 813, 815, 826, 827, 887, 889, 1014, 1014, 1028, 1028, 1052, 1055, 1089, 1092, 1100, 1108, 1110, 1115, 1130, 1135, 1137, 1142, 1146, 1156, 1163, 1169, 1172, 1172, 1178, 1187, 1203, 1208, 1222, 1228, 3532, 3532, 3541, 3548, 3588, 3589, 3606, 3606, 3616, 3617, 3644, 3646]}, "dispersion_cm-1": {"(ζ, 0, 0)": {"ζ = 0": [0, 0, 0, 95, 95, 101, 115, 121, 126, 158, 161, 161, 162, 162, 175, 178, 178, 194, 200, 200, "…", 3606, 3606, 3606, 3617, 3649, 3655], "ζ = 3/4*": [58, 72, 86, 92, 105, 112, 114, 131, 132, 146, 154, 162, 165, 167, 177, "…", 3606, 3611, 3614, 3647, 3655], "ζ = 3/2": [85, 92, 95, 104, 104, 106, 112, 128, 129, 135, 159, 172, 172, 179, 183, "…", 3606, 3616, 3617, 3644, 3646]}, "(ζ, ζ, 0)": {"ζ = 0": [0, 0, 0, 95, 95, 101, 115, 121, 126, 158, 161, 161, 162, 162, 175, 178, 178, 194, 200, 200, "…", 3606, 3606, 3606, 3617, 3649, 3655], "ζ = 1/3*": [92, 94, 106, 109, 112, 118, 118, 120, 139, 146, 156, 160, 174, 175, 177, "…", 3606, 3617, 3617, 3644, 3644], "ζ = 1/2": [85, 92, 95, 104, 104, 106, 112, 128, 129, 135, 159, 172, 172, 179, 183, "…", 3606, 3616, 3617, 3644, 3646]}, "(0, 0, ζ)": {"ζ = 0": [0, 0, 0, 95, 95, 101, 101, 121, 126, 158, 161, 161, 162, 162, 175, 178, 178, 200, 200, 206, 213, 219, 219, 223, 223, "…", 3604, 3606, 3606, 3606, 3606, 3649, 3668], "ζ = 3/4*": [30, 30, 38, 86, 86, 103, 103, 112, 129, 150, 159, 159, 166, 166, 178, 178, 181, 197, 197, 205, 212, 219, 219, "…", 3604, 3606, 3606, 3606, 3606, 3649, 3668], "ζ = 3/2": [49, 49, 62, 73, 73, 98, 103, 103, 137, 139, 158, 158, 169, 169, 179, 179, 186, 195, 195, 205, 209, 219, 219, "…", 3604, 3606, 3606, 3606, 3606, 3649, 3668]}}, "density_of_states": {"bin_width_cm-1": 200, "percent_of_modes": [12, 22, 21, 15, 4, 16, 2, 0, 0, 0, 0, 0, 0, 0, 0, 0, 0, 4, 4]}, "mean_frequency_cm-1": 800, "mean_frequency_by_element_cm-1": {"Ca": 146, "Al": 426, "H": 1710, "S": 703, "O": 527}, "debye_temperature_of_the_mean_frequency_K": 1535, "widest_gap_cm-1": 2252, "branch_groups": [{"branches": 107, "range_cm-1": [0, 716], "kinetic_energy_percent": {"O": 67, "Al": 17}}, {"branches": 4, "range_cm-1": [812, 827], "kinetic_energy_percent": {"H": 89}}, {"branches": 2, "range_cm-1": [884, 925], "kinetic_energy_percent": {"H": 87}}, {"branches": 2, "range_cm-1": [1014, 1015], "kinetic_energy_percent": {"O": 98}}, {"branches": 2, "range_cm-1": [1028, 1033], "kinetic_energy_percent": {"O": 98}}, {"branches": 2, "range_cm-1": [1051, 1059], "kinetic_energy_percent": {"H": 72, "O": 18}}, {"branches": 22, "range_cm-1": [1078, 1280], "kinetic_energy_percent": {"H": 44, "O": 33, "S": 22}}, {"branches": 4, "range_cm-1": [3532, 3549], "kinetic_energy_percent": {"H": 94}}, {"branches": 6, "range_cm-1": [3588, 3618], "kinetic_energy_percent": {"H": 94}}, {"branches": 2, "range_cm-1": [3644, 3668], "kinetic_energy_percent": {"H": 94}}], "zero_point_energy_meV_per_atom": 148.8, "vibrational_free_energy_meV_per_atom": {"50 K": 149, "100 K": 148, "200 K": 144, "298 K": 134, "600 K": 79, "1000 K": -39}, "vibrational_entropy_J_per_K_mol_atoms": {"50 K": 0.5, "100 K": 2.1, "200 K": 6.8, "298 K": 11.4, "600 K": 23.0, "1000 K": 33.6}, "isochoric_heat_capacity_J_per_K_mol_atoms": {"50 K": 1.2, "100 K": 4.1, "200 K": 9.7, "298 K": 13.5, "600 K": 19.3, "1000 K": 21.7}, "isochoric_specific_heat_at_298_K_J_per_g_K": 0.874, "mean_on_site_force_constant_N_per_m": {"Ca": 68, "Al": 347, "H": 273, "S": 1284, "O": 420}, "rms_displacement_along_one_axis_at_298_K_Å": {"Ca": 0.118, "Al": 0.07, "H": 0.152, "S": 0.069, "O": 0.086}, "rms_displacement_along_one_axis_at_0_K_Å": {"Ca": 0.059, "Al": 0.045, "H": 0.134, "S": 0.04, "O": 0.056}, "rms_displacement_by_axis_at_298_K_Å": {"Ca": {"c": 0.085, "perpendicular to c": 0.131}, "Al": {"c": 0.081, "perpendicular to c": 0.064}, "H": {"c": 0.17, "perpendicular to c": 0.142}, "S": {"c": 0.065, "perpendicular to c": 0.071}, "O": {"c": 0.087, "perpendicular to c": 0.085}}}, "structure": {"cell": {"a": 6.962, "c": 32.873}, "sites": [["Ca", "3a", 0, 0, 0], ["Al", "18h", 0.1653, 0.8347, 0.5842], ["H", "18h", 0.1339, 0.8661, 0.7239], ["H", "18h", 0.1445, 0.8555, 0.2199], ["S", "6c", 0, 0, 0.1519], ["S", "6c", 0, 0, 0.3429], ["O", "6c", 0, 0, 0.1963], ["O", "6c", 0, 0, 0.2986], ["O", "18h", 0.116, 0.884, 0.1368], ["O", "18h", 0.1159, 0.8841, 0.6419], ["O", "18h", 0.1213, 0.8787, 0.9353], ["O", "18h", 0.1298, 0.8702, 0.4267]], "relaxed_in": "r²SCAN+rVV10", "starting_structure": "a calculated one from the Materials Project"}, "ground_state": {"method": "r²SCAN+rVV10", "program": "dft", "energy_above_hull_meV_per_atom": 0, "magnetic_order": "none"}, "notes_on_the_results": {"notes": ["The zone's boundary is listed only where a wave doubles the cell. The softest mode there has 53% of its kinetic energy on O, 21% on Al, 14% on S and 11% on Ca, and moves the atoms mostly perpendicular to c. Ca moves furthest."]}, "run_times": {"this_property": ["r²SCAN+rVV10 single point, 148 runs: from 11 s (51 atoms, 32 k-points) to 34 s (102 atoms, 16 k-points) on 16 vCPUs (AMD EPYC), summing to 58 min.", "r²SCAN DFPT permittivity and Born charges with their ground state (51 atoms, 25 k-points, further k-points of its own for the field's response): 18 s on 16 vCPUs (AMD EPYC).", "phonopy, phonon spectrum and thermal properties from given force constants (51 atoms): 18 s on 4 vCPUs (AMD EPYC).", "phonopy, phonon density of states from given force constants (51 atoms): 7 s on 4 vCPUs (AMD EPYC).", "phonopy, phonon dispersion from given force constants (51 atoms): 2 s on 4 vCPUs (AMD EPYC).", "Together these used 15 vCPU-hours."]}}